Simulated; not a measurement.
{"formula": "MgInSn2Se5", "space_group": "Cmc2_1", "property": "band gap", "method": {"name": "HSE06, without phonons or spin–orbit coupling, but for the values that name the coupling", "program": "dft", "known_error": "In our tests HSE06 closed several narrow gaps, of up to 0.3 eV, and an optical one of 0.75 eV. A zero can also be false where the real crystal has a lower symmetry."}, "notes": ["The calculation keeps the crystal's symmetry, so it could miss a gap that needs orbitals or charges to order, or atoms to pair."], "values": {"band_gap_eV": 0.0, "band_gap_with_spin_orbit_eV": 0.0}, "structure": {"cell": {"a": 3.941, "b": 18.804, "c": 12.883}, "sites": [["Mg", "4a", 0, 0.1951, 0], ["In", "4a", 0, 0.4452, 0.3996], ["Sn", "4a", 0, 0.1217, 0.2961], ["Sn", "4a", 0, 0.167, 0.6631], ["Se", "4a", 0, 0.0464, 0.0236], ["Se", "4a", 0, 0.3063, 0.6477], ["Se", "4a", 0, 0.31, 0.3455], ["Se", "4a", 0, 0.3436, 0.0179], ["Se", "4a", 0, 0.4771, 0.7395]], "relaxed_in": "r²SCAN+rVV10", "starting_structure": "a calculated one from the Alexandria database"}, "ground_state": {"method": "r²SCAN+rVV10", "program": "dft", "energy_above_hull_meV_per_atom": 105, "band_gap_eV": 0.0, "band_gap_with_spin_orbit_eV": 0.0, "magnetic_order": "none"}, "notes_on_the_results": {"notes": ["When HSE06 is made self-consistent with spin–orbit coupling, there is still no gap."]}, "run_times": {"this_property": ["HSE06 single point with band energies (18 atoms, 60 k-points, bands at 8 k-points): 1.8 min on 32 vCPUs (Intel Xeon).", "r²SCAN+SOC single point with band energies (18 atoms, 81 k-points, with a search for the band edges over many further k-points): 2.2 min on 16 vCPUs (Intel Xeon).", "HSE06+SOC single point with band energies (18 atoms, 60 k-points, bands at 4 k-points): 48 min on 8 vCPUs (Intel Xeon).", "r²SCAN single point (18 atoms, 20 k-points): 26 s on 4 vCPUs (Intel Xeon).", "r²SCAN single point (18 atoms, 180 k-points): 34 s on 16 vCPUs (Intel Xeon).", "r²SCAN single point with band energies (18 atoms, 120 k-points, bands at 122 k-points): 60 s on 16 vCPUs (Intel Xeon).", "Together these used 8.4 vCPU-hours."]}}